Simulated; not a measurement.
{"formula": "Nb5MnRu10B4", "space_group": "P4/m", "property": "electric field gradients and quadrupole couplings", "method": {"name": "r²SCAN", "program": "dft", "known_error": "In our tests on 74 crystals, none a known magnet or with a U, 83 quadrupole couplings lay typically 10% from the measured ones, but small ones can be far off, and in four salts with nearly degenerate d orbitals Fe's Mössbauer splittings were mostly 1.6 to 3 times too large."}, "notes": ["The gradients are for atoms at rest. Vzz is the tensor's principal value of largest size. A coupling is the size of eQVzz/h, for the isotope's tabulated quadrupole moment Q (Stone, IAEA, INDC(NDS)-0833, 2021). A site's number counts its element's sites in the structure's order.", "The gradients are those of the magnetic state, whose order, uneven filling of the orbitals or slight distortion can give a site a gradient or an asymmetry that the structure's symmetry forbids. Where it makes a site's atoms differ, the largest is given. An NQR line leaves out the hyperfine field of that order, which would split it.", "The remaining notes are on the crystal's structure and ground state.", "A non-collinear magnetic order, of which none was calculated, may be lower.", "r²SCAN can give a metal moments that are too large, or that the real one lacks, and can choose the wrong order."], "caution": "Some of these results are doubtful; see the notes after them.", "values": {"sites": {"Nb1": {"Vzz_1e21_V_per_m2": -2.3, "asymmetry": 0.0, "isotope": "93Nb", "quadrupole_coupling_size_MHz": 17.8, "highest_NQR_line_MHz": 2.96}, "Nb2": {"Vzz_1e21_V_per_m2": 3.27, "asymmetry": 0.86, "isotope": "93Nb", "quadrupole_coupling_size_MHz": 25.3, "highest_NQR_line_MHz": 3.96}, "Mn": {"Vzz_1e21_V_per_m2": -0.63, "asymmetry": 0.0, "isotope": "55Mn", "quadrupole_coupling_size_MHz": 5.06, "highest_NQR_line_MHz": 1.52}, "Ru1": {"Vzz_1e21_V_per_m2": 6.14, "asymmetry": 0.85, "isotope": "101Ru", "quadrupole_coupling_size_MHz": 68.3, "highest_NQR_line_MHz": 18.5}, "Ru2": {"Vzz_1e21_V_per_m2": -2.86, "asymmetry": 0.25, "isotope": "101Ru", "quadrupole_coupling_size_MHz": 31.8, "highest_NQR_line_MHz": 9.42}, "Ru3": {"Vzz_1e21_V_per_m2": -1.8, "asymmetry": 0.14, "isotope": "101Ru", "quadrupole_coupling_size_MHz": 20.0, "highest_NQR_line_MHz": 5.98}, "B": {"Vzz_1e21_V_per_m2": 0.19, "asymmetry": 0.77, "Vzz_axis": "at right angles to c", "isotope": "11B", "quadrupole_coupling_size_MHz": 0.186, "highest_NQR_line_MHz": 0.102}}}, "structure": {"cell": {"a": 9.321, "c": 3}, "sites": [["Nb", "1a", 0, 0, 0], ["Nb", "4j", 0.1791, 0.3258, 0], ["Mn", "1c", 0.5, 0.5, 0], ["Ru", "2f", 0, 0.5, 0.5], ["Ru", "4k", 0.0722, 0.781, 0.5], ["Ru", "4k", 0.2848, 0.5701, 0.5], ["B", "4j", 0.128, 0.618, 0]], "relaxed_in": "r²SCAN", "starting_structure": "a guess, made by putting other elements into another crystal's structure, and relaxing or resizing it with learned potentials"}, "ground_state": {"method": "r²SCAN", "program": "dft", "energy_above_hull_meV_per_atom": 0, "magnetic_order": "ferromagnetic"}, "notes_on_the_results": {"notes": ["By Löwdin's projections, B's p orbital along the axis of Vzz holds 0.89 electrons, and the two across it 0.87 each on average. These counts move charge from anions to cations, so they compare only between sites with like neighbours, and to about 0.03 electron. In our tests an imbalance of under 0.2 electron followed the gradient poorly.", "At Nb1, Nb2, Mn, Ru1, Ru2 and Ru3, a coarser mesh of k-points may change the gradient by up to a quarter, or by 0.04 × 10²¹ V/m² where it is small.", "Where the asymmetry is near 1, Vzz's sign and axis say little."]}, "run_times": {"this_property": ["r²SCAN single point with electric field gradients, 2 runs (20 atoms, spin-polarised): 31 s (352 k-points) and 1.8 min (700 k-points) on 16 vCPUs.", "r²SCAN single point (20 atoms, 384 k-points, spin-polarised): 48 s on 16 vCPUs (AMD EPYC).", "Together these used 50 vCPU-minutes."]}}